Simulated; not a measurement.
{"formula": "LiTlNd2Mo4O16", "space_group": "C2/c", "property": "orbital make-up of the electronic states", "method": {"name": "r²SCAN, with Löwdin's projections of the states", "program": "our DFT code", "known_error": "In our tests on 61 crystals, our DFT code and VASP agreed within 0.05 eV on a centre and 1 point on a share nine times in ten, but another choice of orbitals often changes a share by 10 to 60% of itself, and typically moves a centre by 0.1 eV, or by 0.3 for an early metal's d and 0.7 for a metal's p."}, "notes": ["Our DFT code projects the states on free atoms' orbitals, made orthogonal by Löwdin's method, and our own script averages over energy, so counts and shares are approximate.", "A shell's centre is the mean energy of the middle 80% of its filled states, over all its element's atoms, and its marks are the means around their 10% and 90% points. Its count includes its share of the bonds, so a formally empty shell has one too.", "What a shell has below the lowest energy that is counted, as in the 2s bands of N, O and F, is left out, so its count can be short.", "Energies are from the valence-band top, and states are counted down to −12 eV, or −17 for Tl 6s. A shell may have gaps between its marks, so its centre is a mean and needn't be a level. Weight in a distant band can pull a mark far out, and the centre too.", "The shares of the highest filled and the lowest empty state are means over any states that are degenerate with them. Those within 0.3 eV can differ, since a flatter band nearby can outweigh that state.", "The rest of the states lies in shells that aren't named, such as most elements' outer s, or in no orbital, as between the atoms. Most metals' empty p shells aren't projected on, so their neighbours' counts and shares take in part of that weight.", "The d shell of Nd is wide enough to take in part of the neighbours' states, so its weight in the filled states can be too high.", "These states are calculated without spin–orbit coupling, which would split Tl 6p.", "The remaining notes are on the crystal's structure and ground state.", "Nd is calculated as trivalent, with its 4f electrons held in the core, so their moment and levels are left out. Its PAW file is pslibrary's, regenerated with an added f projector that was set by agreement with VASP.", "The gap in r²SCAN is usually too narrow, but the 4f levels that are left out, above all Pr's and Tb's, can really lie inside a wide gap, and make the real one narrower still.", "The ground state's values with spin–orbit coupling are our DFT code's without it, plus the changes that VASP finds in r²SCAN, since our DFT code can't add it with our PAW files that hold 4f electrons in the core."], "values": {"filled_shells": {"Tl 6s": {"electrons_per_atom": 1.9, "centre_eV": -1.82, "lower_mark_eV": -4.9, "upper_mark_eV": -0.1}, "Tl 6p": {"electrons_per_atom": 0.4, "centre_eV": -3.26, "lower_mark_eV": -5.1, "upper_mark_eV": -1.3}, "Nd 5d": {"electrons_per_atom": 1.1, "centre_eV": -3.65, "lower_mark_eV": -5.2, "upper_mark_eV": -1.7}, "Mo 4d": {"electrons_per_atom": 3.4, "centre_eV": -4.46, "lower_mark_eV": -5.3, "upper_mark_eV": -3.1}, "O 2p": {"electrons_per_atom": 4.8, "centre_eV": -2.75, "lower_mark_eV": -4.9, "upper_mark_eV": -1.1}}, "shares_within_0.3_eV_of_the_valence_band_top_percent": {"O 2p": 51, "Tl 6s": 41, "Mo 4d": 3, "the rest": 4}, "shares_within_0.3_eV_of_the_conduction_band_bottom_percent": {"Mo 4d": 57, "O 2p": 30, "Nd 5d": 8, "Tl 6p": 1, "the rest": 5}, "shares_of_the_highest_filled_state_percent": {"O 2p": 51, "Tl 6s": 43, "Mo 4d": 2, "the rest": 4}, "shares_of_the_lowest_empty_state_percent": {"Mo 4d": 57, "O 2p": 26, "Nd 5d": 8, "Tl 6p": 3, "the rest": 6}}, "structure": {"cell": {"a": 5.331, "b": 12.956, "c": 19.656, "beta": 93.43}, "sites": [["Li", "4e", 0, 0.1848, 0.25], ["Tl", "4e", 0, 0.4649, 0.25], ["Nd", "8f", -0.0001, 0.3536, 0.0337], ["Mo", "8f", 0.0127, 0.2474, 0.6495], ["Mo", "8f", 0.0168, 0.0621, 0.0929], ["O", "8f", 0.1024, 0.0936, 0.3298], ["O", "8f", 0.1263, 0.3635, 0.8296], ["O", "8f", 0.1509, 0.1658, 0.0431], ["O", "8f", 0.1704, 0.2611, 0.5694], ["O", "8f", 0.2222, 0.044, 0.6022], ["O", "8f", 0.231, 0.2119, 0.715], ["O", "8f", 0.235, 0.1561, 0.8651], ["O", "8f", 0.2452, 0.4802, 0.5401]], "relaxed_in": "r²SCAN", "starting_structure": "a calculated one from the Materials Project"}, "ground_state": {"method": "r²SCAN", "program": "our DFT code", "energy_above_hull_meV_per_atom": 0, "magnetic_order_without_4f_moments": "none"}, "run_times": {"this_property": ["Our DFT code, r²SCAN single point with density of states (48 atoms, 75 k-points, 363-point k-mesh for the density of states): 3.3 min on 16 vCPUs (AMD EPYC)."]}}